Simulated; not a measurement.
{"formula": "HfPd2Pt", "space_group": "Cmcm", "property": "electric field gradients and quadrupole couplings", "method": {"name": "r²SCAN", "program": "our DFT code", "known_error": "These runs use's own PAW data, which differ from the ground state's."}, "notes": ["The gradients are for atoms at rest. Vzz is the tensor's principal value of largest size. A coupling is the size of eQVzz/h, for the isotope's tabulated quadrupole moment Q (Stone, IAEA, INDC(NDS)-0833, 2021).", "Spin–orbit coupling is left out, which can move the gradients at and beside Hf and Pt. In our tests it moved some heavy elements' by next to nothing, and Bi's in Bi₂Se₃ by over half.", "We haven't compared a gradient at Pt with measurement, so the known error doesn't cover it."], "caution": "Some of these results are doubtful; see the notes after them.", "structure": {"cell": {"a": 5.612, "b": 9.801, "c": 4.626}, "sites": [["Hf", "4c", 0, 0.17, 0.25], ["Pd", "8g", 0.2479, 0.4201, 0.25], ["Pt", "4c", 0, 0.6665, 0.25]], "relaxed_in": "r²SCAN", "starting_structure": "a calculated one from the Alexandria database"}, "values": {"sites": {"Hf": {"Vzz_1e21_V_per_m2": -8.7, "asymmetry": 0.2, "isotope": "177Hf", "quadrupole_coupling_size_MHz": 709, "highest_NQR_line_MHz": 151}, "Pd": {"Vzz_1e21_V_per_m2": 7.41, "asymmetry": 0.27, "isotope": "105Pd", "quadrupole_coupling_size_MHz": 118, "highest_NQR_line_MHz": 35.0}, "Pt": {"Vzz_1e21_V_per_m2": 19.5, "asymmetry": 0.26, "Vzz_axis": "along a (towards a neighbouring Hf)"}}}, "ground_state": {"method": "r²SCAN", "program": "our DFT code", "energy_above_hull_meV_per_atom": 16, "magnetic_order": "none"}, "notes_on_the_results": {"notes": ["By Löwdin's projections in our DFT code, Pt's d orbitals hold 9.00 electrons, and dxy + dx²−y² − (dxz + dyz)/2 − dz² is +0.03, with z along the axis of Vzz. These counts move charge from anions to cations, so they compare only between sites with like neighbours, and to about 0.03 electron. A positive imbalance makes Vzz more positive, but uneven p orbitals, which aren't counted, often outweigh it.", "The gradient at Pd and Pt is what is left of large parts that cancel. In our repeats of gradients over 0.3 × 10²¹ V/m² that passed our other checks, our DFT code's and VASP's sizes differed by over a quarter at 3 of 36 sites of Pd.", "At Hf and Pd, a coarser mesh of k-points may change the gradient by up to a quarter, or by 0.04 × 10²¹ V/m² where it is small.", "The remaining notes are on the crystal's structure and ground state.", "The crystal lies 16 meV per atom above another structure of this formula, one from Alexandria in space group P4/mmm."]}, "run_times": {"this_property": ["Our DFT code, r²SCAN single point with electric field gradients (8 atoms, 3,120 k-points): 3.7 min on 4 vCPUs (Intel Xeon).", "Our DFT code, r²SCAN single point with electric field gradients on a coarser k-mesh as a check (8 atoms, 1,536 k-points): 67 s on 4 vCPUs (Intel Xeon).", "Our DFT code, r²SCAN single point (8 atoms, 720 k-points): 72 s on 4 vCPUs (Intel Xeon).", "Together these used 24 vCPU-minutes."]}}